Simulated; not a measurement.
{"material": "amorphous SiO₂/largely crystalline HfO₂ with an oxide layer of 50% Ba and 50% Y, at 3.6×10¹⁴ cations/cm²", "family": "thinner and thicker dipole layers between amorphous silica and largely crystalline hafnia", "design": {"dopant": "Y", "codopant": "Ba", "share": 50, "cations": 4}, "added_cations_1e14_per_cm2": {"Ba": 1.81, "Y": 1.81}, "method": "Learned potentials made this structure. NEP89 quenched the two films, and PET-MAD relaxed them, and then, with every mass set to 25 u, melted the middle of the stack at 5000 K, held it at 3200 K for 4.5 ps, cooled it to 1400 K in 9 ps and then to 100 K, and relaxed it. r²SCAN at 500 eV (PAW, Γ point, dipole correction) then relaxed it for up to 12 steps, towards 0.12 eV/Å. Atoms tagged 0 stayed where the potentials put them, and those tagged 2 moved as one body. The undoped stacks' and crystalline oxides' values were calculated beforehand in the DFT code, with the same PAW files. A threshold shift is the vacuum step of a blank, which is the same stack with a layer of HfO₂, less this stack's. The blank's layer has as many cations as this one. What HSE06 adds to the blank is taken from a blank with eight. No cell was tested for whether bonds still join the silica to the hafnia.", "check_against_measurements": "At this dose the method failed its check. With La, Al and Y, mean shifts from the blank were 0.165 V off, where predicting no shift gives 0.166, though the three came out in the measured order. From the stack with no layer, which wasn't the check's zero, they were 0.05 V off. The measured values were interpolated or scaled from other doses, and the other elements and quantities are unchecked at this one. No measured shift was compared for Ba. Measured with Y alone, in other stacks: −0.14 V for 0.1 nm of its oxide, and −0.22 V for 0.7 nm (Zheng et al., IEEE Transactions on Electron Devices, 2022).", "limits": "There is no silicon channel, gate metal or fixed charge, and the layer was put at the interface by hand. The potentials have no explicit long-range electrostatics. PET-MAD's energies favour large dipoles more than r²SCAN's do, so it probably exaggerates differences between layers. The slab's free faces can set its gap. The melt's height is fixed by an assumed volume for each oxide, which the added thickness mostly repeats.", "note": "This is one small glass. Its step scatters from glass to glass by 0.6 to 1.2 V, depending on the layer, so only the mean of many is a prediction. A state's shares are as the DFT code divides it among the atoms, and another division would give other shares.", "zero_of_the_shifts": "The blank only adds HfO₂ to HfO₂, which should shift nothing, yet its vacuum step lies 0.21 ± 0.05 V from that of the stack with no layer, for an unknown cause. So the zero of these shifts is unsure by about that much, and those from the blank were mostly more negative than the measured ones.", "threshold_shift_of_all_cells_V": {"mean": -0.535, "standard_error": 0.074, "cells": 128, "mean_from_the_stack_with_no_layer": -0.322}, "r2SCAN": {"vacuum_step_hafnia_less_silica_eV": -0.415, "slab_gap_eV": 4.149, "highest_filled_state_shares": {"O": 0.95, "Si": 0.0, "Hf": 0.05, "Y": 0.0, "Ba": 0.0}, "lowest_empty_state_shares": {"O": 0.65, "Si": 0.27, "Hf": 0.01, "Y": 0.04, "Ba": 0.03}, "threshold_shift_V": -1.427, "largest_force_left_eV_per_angstrom": 0.089, "dopants": {"Ba": {"effective_coordination_number": 5.29, "oxygen_bond_angstrom": 2.73, "share_of_its_oxygens_on_Si": 0.55, "share_of_its_oxygens_on_Hf": 0.73}, "Y": {"effective_coordination_number": 4.17, "oxygen_bond_angstrom": 2.197, "share_of_its_oxygens_on_Si": 0.78, "share_of_its_oxygens_on_Hf": 0.33}}, "Si_O_Si_bridges": 43, "oxygens_on_one_Si": 10, "O_O_bonds": 0}, "structure_from_the_learned_potentials": {"cell_angstrom": [10.5, 10.5, 28.0], "elements": "O Si O Si O O O Si Si Si Si O O O O O O O Si O O O O O O O O Si Si O O O Si Si Si Si O O O O O Si O Si Si O O Si O O O Si Si Si O O Si O O O O O O O O O O Si Si O O Si O O O Hf Hf O O O O Hf Hf O O Hf O O O Hf Hf O Hf O O O O O O Hf Hf Hf O Hf Hf O O O O O O O O O Hf Hf Hf O O O O Hf Hf O O O Hf O O Hf O Hf Hf O Hf O O O O Hf O O O O O O Y O Ba O Ba Y O", "tags": "000111001000100001110011001000101100001100001110000111111100111110111110122111221122221221111121112222111211111111122221222222111121212122122222111111111", "positions_angstrom": [[5.39, 8.342, 5.827], [2.246, 3.444, 5.911], [2.34, 6.485, 7.895], [3.427, 9.038, 15.283], [8.995, 5.477, 10.562], [7.162, 9.461, 13.329], [1.194, 2.421, 5.193], [0.856, 8.887, 6.41], [7.684, 4.68, 10.097], [4.861, 2.137, 6.526], [2.404, 6.354, 6.266], [0.125, 1.775, 7.518], [10.122, 9.559, 10.271], [1.341, 10.381, 5.972], [5.27, 7.155, 8.143], [6.27, 3.005, 6.538], [5.158, 4.375, 8.386], [3.537, 2.712, 10.436], [2.268, 1.763, 10.984], [6.237, 7.138, 12.816], [3.773, 2.955, 5.618], [7.704, 4.504, 8.421], [9.031, 0.774, 13.868], [10.341, 3.76, 13.65], [3.962, 6.274, 5.897], [1.108, 8.76, 8.007], [2.099, 8.271, 10.234], [6.443, 4.4, 7.39], [5.823, 9.786, 6.441], [7.312, 9.922, 5.852], [7.962, 0.526, 10.431], [1.628, 7.661, 5.671], [5.51, 6.713, 11.419], [7.189, 1.834, 10.978], [0.986, 2.712, 8.498], [5.941, 8.342, 8.998], [6.418, 5.698, 6.398], [5.719, 9.681, 8.07], [2.084, 0.158, 11.34], [3.668, 8.683, 16.869], [4.353, 1.982, 8.077], [0.433, 1.247, 6.015], [5.031, 0.62, 5.967], [8.786, 10.09, 6.405], [1.088, 9.338, 11.063], [5.353, 8.063, 10.475], [2.312, 7.909, 14.871], [1.553, 7.498, 8.909], [9.752, 8.802, 6.142], [9.444, 0.815, 5.553], [1.853, 4.984, 5.576], [1.197, 3.987, 12.868], [0.018, 5.171, 10.17], [6.293, 8.234, 14.007], [0.853, 8.539, 12.438], [1.794, 2.563, 12.299], [7.444, 0.5, 13.73], [5.921, 2.214, 10.059], [0.121, 3.906, 9.146], [8.699, 10.322, 8.02], [7.584, 8.527, 9.412], [6.411, 5.53, 10.672], [2.279, 4.812, 13.716], [0.392, 6.549, 9.452], [1.327, 1.743, 9.695], [2.088, 3.343, 7.51], [0.95, 5.021, 11.525], [8.63, 9.808, 9.554], [4.707, 2.948, 9.29], [7.974, 3.25, 10.868], [6.803, 1.526, 12.561], [5.295, 6.881, 6.541], [8.661, 9.415, 16.945], [7.737, 0.535, 22.802], [7.408, 9.285, 20.989], [4.652, 5.772, 18.696], [7.273, 0.551, 17.382], [0.777, 7.55, 19.096], [10.177, 0.54, 22.752], [4.88, 9.292, 20.793], [3.26, 2.475, 16.988], [2.044, 4.083, 17.566], [1.046, 4.035, 21.278], [2.486, 4.034, 22.804], [4.927, 7.54, 22.751], [8.882, 5.786, 22.378], [8.764, 4.04, 18.826], [7.736, 4.035, 22.807], [2.159, 2.285, 20.99], [9.872, 2.283, 18.658], [7.29, 7.53, 17.301], [2.865, 0.075, 15.39], [7.267, 4.148, 17.33], [5.999, 0.556, 19.129], [2.487, 0.534, 22.804], [8.578, 2.249, 17.029], [8.73, 0.548, 18.887], [0.736, 2.345, 17.035], [7.409, 2.287, 20.991], [3.631, 5.785, 22.379], [3.632, 9.284, 22.378], [6.296, 4.037, 21.279], [0.76, 5.773, 17.18], [9.829, 5.829, 18.639], [9.931, 9.343, 18.603], [2.159, 9.285, 20.99], [3.454, 7.515, 18.991], [6.027, 7.528, 19.101], [7.237, 3.854, 15.327], [0.777, 3.999, 19.135], [0.956, 9.296, 17.122], [5.992, 4.047, 19.119], [5.998, 5.816, 17.199], [6.133, 9.334, 17.254], [4.636, 2.293, 18.685], [1.045, 0.536, 21.279], [8.882, 2.286, 22.38], [10.177, 4.041, 22.748], [10.131, 2.292, 20.794], [8.766, 7.626, 18.795], [7.737, 7.535, 22.804], [1.046, 7.536, 21.276], [8.882, 9.285, 22.378], [2.486, 7.534, 22.802], [10.13, 9.295, 20.792], [10.13, 5.794, 20.793], [4.723, 9.213, 18.671], [0.796, 0.599, 19.032], [5.982, 2.316, 17.229], [2.079, 7.414, 17.488], [2.159, 5.784, 20.99], [2.028, 0.695, 17.224], [6.296, 7.536, 21.278], [3.464, 4.016, 19.006], [6.296, 0.535, 21.278], [8.515, 5.833, 17.061], [7.409, 5.785, 20.992], [10.178, 7.54, 22.749], [3.51, 0.441, 18.548], [3.632, 2.284, 22.38], [4.881, 2.291, 20.795], [4.926, 4.04, 22.751], [4.927, 0.537, 22.75], [4.88, 5.794, 20.794], [7.158, 7.699, 15.242], [4.775, 8.792, 14.372], [2.339, 6.799, 12.826], [3.246, 5.708, 17.138], [9.955, 8.897, 14.669], [6.81, 0.88, 15.171], [4.915, 2.718, 14.833], [9.015, 2.748, 14.913], [4.035, 6.239, 11.764]]}, "structure_after_r2SCAN": {"cell_angstrom": [10.5, 10.5, 28.0], "elements": "O Si O Si O O O Si Si Si Si O O O O O O O Si O O O O O O O O Si Si O O O Si Si Si Si O O O O O Si O Si Si O O Si O O O Si Si Si O O Si O O O O O O O O O O Si Si O O Si O O O Hf Hf O O O O Hf Hf O O Hf O O O Hf Hf O Hf O O O O O O Hf Hf Hf O Hf Hf O O O O O O O O O Hf Hf Hf O O O O Hf Hf O O O Hf O O Hf O Hf Hf O Hf O O O O Hf O O O O O O Y O Ba O Ba Y O", "tags": "000111001000100001110011001000101100001100001110000111111100111110111110122111221122221221111121112222111211111111122221222222111121212122122222111111111", "positions_angstrom": [[5.39, 8.342, 5.827], [2.246, 3.444, 5.911], [2.34, 6.485, 7.895], [3.228, 9.142, 14.932], [8.999, 5.505, 10.551], [6.827, 9.492, 12.907], [1.194, 2.421, 5.193], [0.856, 8.887, 6.41], [7.713, 4.673, 10.08], [4.861, 2.137, 6.526], [2.404, 6.354, 6.266], [0.125, 1.775, 7.518], [10.146, 9.555, 10.228], [1.341, 10.381, 5.972], [5.27, 7.155, 8.143], [6.27, 3.005, 6.538], [5.158, 4.375, 8.386], [3.655, 2.647, 10.469], [2.334, 1.746, 10.97], [6.072, 7.0, 12.711], [3.773, 2.955, 5.618], [7.704, 4.504, 8.421], [8.874, 0.644, 13.554], [10.284, 3.735, 13.45], [3.962, 6.274, 5.897], [1.108, 8.76, 8.007], [2.142, 8.275, 10.201], [6.443, 4.4, 7.39], [5.823, 9.786, 6.441], [7.312, 9.922, 5.852], [8.008, 0.529, 10.396], [1.628, 7.661, 5.671], [5.412, 6.605, 11.288], [7.238, 1.859, 10.856], [0.986, 2.712, 8.498], [5.941, 8.342, 8.998], [6.418, 5.698, 6.398], [5.719, 9.681, 8.07], [2.12, 0.143, 11.304], [3.511, 8.885, 16.507], [4.353, 1.982, 8.077], [0.433, 1.247, 6.015], [5.031, 0.62, 5.967], [8.786, 10.09, 6.405], [1.113, 9.338, 11.015], [5.314, 8.026, 10.444], [2.133, 7.931, 14.7], [1.553, 7.498, 8.909], [9.752, 8.802, 6.142], [9.444, 0.815, 5.553], [1.853, 4.984, 5.576], [1.189, 3.975, 12.796], [0.018, 5.186, 10.146], [6.088, 8.265, 13.711], [0.854, 8.494, 12.345], [1.853, 2.568, 12.264], [7.279, 0.446, 13.446], [6.058, 2.267, 9.86], [0.121, 3.906, 9.146], [8.699, 10.322, 8.02], [7.581, 8.521, 9.416], [6.395, 5.46, 10.607], [2.231, 4.806, 13.69], [0.373, 6.57, 9.429], [1.412, 1.766, 9.674], [2.088, 3.343, 7.51], [0.987, 5.021, 11.461], [8.646, 9.792, 9.544], [4.745, 2.954, 9.265], [8.066, 3.249, 10.832], [6.693, 1.595, 12.373], [5.295, 6.881, 6.541], [8.501, 9.532, 16.589], [7.583, 0.678, 22.365], [7.255, 9.428, 20.552], [4.494, 5.905, 18.262], [7.122, 0.671, 17.022], [0.628, 7.683, 18.658], [10.024, 0.683, 22.314], [4.726, 9.435, 20.356], [3.113, 2.6, 16.526], [1.902, 4.221, 17.09], [0.893, 4.178, 20.841], [2.332, 4.177, 22.367], [4.774, 7.683, 22.314], [8.729, 5.928, 21.941], [8.622, 4.173, 18.38], [7.583, 4.178, 22.369], [2.006, 2.428, 20.553], [9.739, 2.42, 18.226], [7.14, 7.673, 16.978], [2.678, 0.166, 14.916], [7.128, 4.292, 16.907], [5.838, 0.708, 18.71], [2.333, 0.677, 22.367], [8.422, 2.36, 16.619], [8.594, 0.692, 18.499], [0.584, 2.46, 16.585], [7.255, 2.43, 20.554], [3.478, 5.928, 21.942], [3.478, 9.427, 21.94], [6.143, 4.18, 20.842], [0.61, 5.92, 16.72], [9.7, 5.96, 18.207], [9.799, 9.478, 18.202], [2.005, 9.428, 20.552], [3.307, 7.641, 18.566], [5.868, 7.658, 18.69], [7.107, 3.949, 14.903], [0.636, 4.147, 18.672], [0.79, 9.437, 16.698], [5.846, 4.188, 18.678], [5.851, 5.955, 16.771], [5.976, 9.463, 16.876], [4.478, 2.436, 18.245], [0.892, 0.678, 20.841], [8.729, 2.429, 21.942], [10.024, 4.184, 22.311], [9.978, 2.436, 20.357], [8.624, 7.752, 18.424], [7.584, 7.678, 22.366], [0.893, 7.679, 20.839], [8.728, 9.428, 21.941], [2.333, 7.677, 22.365], [9.977, 9.438, 20.355], [9.977, 5.937, 20.355], [4.554, 9.363, 18.269], [0.661, 0.742, 18.594], [5.83, 2.457, 16.801], [1.938, 7.541, 17.055], [2.005, 5.927, 20.552], [1.873, 0.831, 16.79], [6.143, 7.678, 20.841], [3.306, 4.15, 18.541], [6.142, 0.678, 20.84], [8.373, 5.991, 16.646], [7.256, 5.928, 20.555], [10.024, 7.684, 22.312], [3.358, 0.597, 18.113], [3.478, 2.428, 21.943], [4.728, 2.434, 20.358], [4.773, 4.182, 22.314], [4.774, 0.68, 22.313], [4.727, 5.937, 20.357], [7.037, 7.888, 14.925], [4.518, 8.742, 13.984], [2.339, 6.778, 12.735], [3.11, 5.85, 16.697], [9.77, 8.771, 14.43], [6.669, 0.89, 14.864], [4.793, 2.875, 14.413], [8.788, 2.718, 14.509], [3.939, 6.078, 11.536]]}, "run_times": ["melt and quench of 2 cells with the learned potential PET-MAD, 64 runs (153 atoms): 1,870 to 5,090 s each on 4 vCPUs (AMD EPYC, Intel Xeon).", "r²SCAN relaxation, 128 runs (153 atoms): 103 to 1,250 s each on 16 vCPUs (AMD EPYC, Intel Xeon).", "HSE06 single point, 4 runs (153 atoms): 381 to 768 s each on 16 vCPUs (AMD EPYC, Intel Xeon)."]}